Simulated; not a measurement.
{"material": "amorphous Hf₂Y₂O₇ on Si", "family": "amorphous insulators on silicon, germanium and other cubic channels", "design": {"channel": "Si", "host": "Y", "guest": "Hf", "share": 0.5, "nitrogen": 0}, "what": "one cell of amorphous Hf₂Y₂O₇", "formula": "Hf18Y18O63", "method": "Quenched from the melt with the learned potential PET-MAD, which also gave the vibrations, and relaxed with its cell in r²SCAN (our DFT code). The gap with vibrations is from one snapshot, so its difference from the gap at rest is noisy. A gap is at Γ. It passes over one filled level for every 20 anions, and up to as many empty ones that are spread over fewer than ten atoms. The optical permittivity is from r²SCAN in VASP.", "check_against_measurements": {"summary": "This method failed its check, against internal photoemission from one group on 12 channels and photoemission from seven groups on silicon. Between channels, a change in the insulator's conduction edge over the channel's valence edge was 0.68 eV off (root mean square), where 0.5 was allowed and predicting no change gives 0.70. A change of insulator was 0.69 eV off for electrons, against 0.64, and 0.87 for holes, against 0.92. Without silica, both were about twice as far off as predicting no change. Against internal photoemission, the conduction edges of insulators other than silica lay 0.5 eV too low on silicon, on average, and 0.5 eV too high on germanium. Barriers for holes were 0.7 eV too high on average, and Al₂O₃'s and HfO₂'s on silicon 0.9 to 2.3 eV too high. Nine of the alloy channels weren't compared, SiGe among them. The channel's gap, which the barrier for electrons subtracts, is unchecked, as are the density, the permittivity and the bonds.", "properties": {}}, "caveats": ["By our own rule, a cell is partly crystallised if its cations' strongest Bragg peak is over half a perfect crystal's. Glassy ones have 0.15 to 0.4 of it, and some lie between.", "The hybrid's gaps of these glasses can miss those of real films by about 2 eV either way. Silica's is 9.9 eV against a measured 8.9 (Afanas'ev and Stesmans, 2000)."], "quench_ps": 13.8, "partly_crystallised": false, "density_g_cm3": 7.058, "optical_permittivity_zz": 3.977, "gap_ev": {"r2scan": 4.405, "hse06": 5.434, "dielectric_dependent_pbe0": 6.195, "dielectric_dependent_pbe0_with_vibrations": 5.75}, "cations": {"Hf": {"anions_around": 6.056, "median_bond_angstrom": 2.078}, "Y": {"anions_around": 6.778, "median_bond_angstrom": 2.31}}, "largest_force_left_ev_angstrom": 0.034, "structure_from_learned_potential": {"lattice_angstrom": [[11.117, 0.0, 0.0], [0.0, 11.117, 0.0], [0.0, 0.0, 11.117]], "sites_fractional": [["Y", 0.8612, 0.5715, 0.1258], ["Y", 0.3655, 0.3711, 0.2401], ["O", 0.2188, 0.366, 0.0853], ["Hf", 0.8529, 0.1475, 0.6052], ["Hf", 0.5707, 0.5504, 0.3656], ["O", 0.184, 0.0623, 0.4558], ["Y", 0.7389, 0.0217, 0.8531], ["Hf", 0.6536, 0.9638, 0.3668], ["O", 0.5224, 0.2869, 0.6486], ["O", 0.1806, 0.7935, 0.7436], ["Y", 0.3513, 0.0257, 0.3416], ["O", 0.5107, 0.3807, 0.3756], ["O", 0.6612, 0.5199, 0.5216], ["Hf", 0.1099, 0.2254, 0.4125], ["O", 0.0721, 0.5643, 0.153], ["O", 0.1503, 0.3688, 0.8505], ["O", 0.9044, 0.5372, 0.3435], ["Y", 0.1099, 0.1926, 0.1214], ["O", 0.5478, 0.1169, 0.3108], ["O", 0.2654, 0.518, 0.321], ["Hf", 0.5678, 0.7739, 0.8541], ["Y", 0.7889, 0.8218, 0.637], ["O", 0.7382, 0.1413, 0.0149], ["O", 0.4773, 0.3102, 0.0873], ["O", 0.7702, 0.4506, 0.7658], ["O", 0.5151, 0.4273, 0.8779], ["O", 0.9479, 0.4767, 0.9519], ["O", 0.2539, 0.2026, 0.2876], ["Hf", 0.427, 0.1422, 0.7042], ["O", 0.3855, 0.8006, 0.9299], ["Y", 0.8582, 0.9426, 0.1334], ["O", 0.9428, 0.7453, 0.7565], ["Hf", 0.8324, 0.7239, 0.3629], ["O", 0.6139, 0.8926, 0.716], ["Hf", 0.861, 0.5995, 0.8322], ["Y", 0.5642, 0.1174, 0.0952], ["Y", 0.5998, 0.2385, 0.4732], ["Y", 0.3509, 0.3183, 0.9278], ["O", 0.0388, 0.8768, 0.5395], ["Hf", 0.0326, 0.9594, 0.3819], ["O", 0.7075, 0.0693, 0.5061], ["O", 0.6688, 0.9398, 0.1881], ["Y", 0.5014, 0.8066, 0.1337], ["Y", 0.8478, 0.4718, 0.5422], ["Hf", 0.13, 0.4981, 0.9899], ["Y", 0.0762, 0.6931, 0.6022], ["O", 0.9665, 0.1243, 0.4504], ["O", 0.2691, 0.227, 0.7155], ["O", 0.7845, 0.2942, 0.5162], ["O", 0.1176, 0.3889, 0.4888], ["O", 0.2958, 0.8094, 0.5216], ["O", 0.596, 0.9165, 0.9626], ["O", 0.1141, 0.6567, 0.4108], ["O", 0.8998, 0.931, 0.9442], ["O", 0.167, 0.9111, 0.9961], ["O", 0.4606, 0.1391, 0.8921], ["Y", 0.2126, 0.957, 0.6224], ["Hf", 0.2951, 0.6728, 0.8219], ["O", 0.4571, 0.6811, 0.7295], ["O", 0.1197, 0.6825, 0.9417], ["Y", 0.1397, 0.7743, 0.1363], ["O", 0.7017, 0.6745, 0.7638], ["O", 0.8794, 0.6776, 0.5298], ["O", 0.0937, 0.0112, 0.7778], ["O", 0.9359, 0.7626, 0.2059], ["O", 0.0436, 0.3174, 0.2723], ["O", 0.8481, 0.9128, 0.3546], ["O", 0.6782, 0.804, 0.4679], ["O", 0.3026, 0.5317, 0.9323], ["O", 0.4868, 0.8793, 0.3514], ["O", 0.8573, 0.9892, 0.6937], ["O", 0.9888, 0.2127, 0.9621], ["O", 0.4036, 0.9912, 0.1156], ["O", 0.1824, 0.8757, 0.3077], ["O", 0.4903, 0.5337, 0.1985], ["O", 0.2288, 0.1458, 0.9599], ["O", 0.015, 0.0399, 0.2078], ["Hf", 0.0847, 0.4966, 0.322], ["Hf", 0.0993, 0.1817, 0.8266], ["O", 0.4239, 0.0515, 0.5431], ["O", 0.7725, 0.1944, 0.764], ["O", 0.3534, 0.9781, 0.7619], ["O", 0.5723, 0.6621, 0.0015], ["Hf", 0.5638, 0.4853, 0.0416], ["O", 0.7017, 0.6445, 0.2678], ["Hf", 0.0448, 0.8584, 0.8641], ["Hf", 0.1354, 0.4088, 0.6734], ["Y", 0.4874, 0.8184, 0.5613], ["Hf", 0.3323, 0.9855, 0.9439], ["O", 0.0173, 0.246, 0.6727], ["O", 0.3239, 0.7327, 0.1936], ["O", 0.2305, 0.5592, 0.6822], ["O", 0.7293, 0.4313, 0.0629], ["Hf", 0.289, 0.703, 0.3686], ["O", 0.4501, 0.6508, 0.4432], ["O", 0.8274, 0.6844, 0.9804], ["Y", 0.815, 0.3081, 0.9196], ["Y", 0.586, 0.4862, 0.7072], ["O", 0.9926, 0.5138, 0.6797]]}, "structure_after_r2scan": {"lattice_angstrom": [[11.024, -0.105, -0.327], [-0.105, 11.149, 0.15], [-0.327, 0.15, 11.155]], "sites_fractional": [["Y", 0.8547, 0.5733, 0.1173], ["Y", 0.3545, 0.3757, 0.2406], ["O", 0.207, 0.3714, 0.0885], ["Hf", 0.8578, 0.1488, 0.606], ["Hf", 0.5648, 0.5485, 0.3607], ["O", 0.1814, 0.0644, 0.4642], ["Y", 0.7503, 0.0122, 0.8465], ["Hf", 0.6472, 0.9606, 0.369], ["O", 0.5406, 0.2963, 0.6529], ["O", 0.1915, 0.7878, 0.755], ["Y", 0.3493, 0.038, 0.3577], ["O", 0.5065, 0.378, 0.376], ["O", 0.6655, 0.5154, 0.5136], ["Hf", 0.106, 0.229, 0.4186], ["O", 0.0663, 0.5672, 0.1556], ["O", 0.1341, 0.3701, 0.856], ["O", 0.8991, 0.5362, 0.3351], ["Y", 0.1021, 0.1935, 0.1271], ["O", 0.546, 0.1175, 0.3095], ["O", 0.2642, 0.5211, 0.3271], ["Hf", 0.636, 0.7426, 0.8613], ["Y", 0.8168, 0.8324, 0.6174], ["O", 0.7329, 0.1265, 0.017], ["O", 0.4663, 0.3129, 0.0919], ["O", 0.7728, 0.4378, 0.7683], ["O", 0.5073, 0.4277, 0.8747], ["O", 0.9384, 0.4721, 0.9582], ["O", 0.2453, 0.2051, 0.2925], ["Hf", 0.4257, 0.1702, 0.7073], ["O", 0.3811, 0.817, 0.9282], ["Y", 0.8328, 0.9466, 0.1241], ["O", 0.9504, 0.744, 0.7477], ["Hf", 0.8256, 0.7199, 0.3531], ["O", 0.6487, 0.8776, 0.7212], ["Hf", 0.873, 0.5868, 0.8142], ["Y", 0.5561, 0.1261, 0.0981], ["Y", 0.5919, 0.2314, 0.4763], ["Y", 0.3365, 0.3251, 0.9293], ["O", 0.037, 0.8764, 0.5432], ["Hf", 0.029, 0.9633, 0.3822], ["O", 0.7128, 0.0558, 0.514], ["O", 0.647, 0.9367, 0.1928], ["Y", 0.4895, 0.8048, 0.1063], ["Y", 0.8521, 0.4699, 0.5313], ["Hf", 0.1213, 0.507, 0.9942], ["Y", 0.0855, 0.6903, 0.6035], ["O", 0.9626, 0.1251, 0.4468], ["O", 0.275, 0.2641, 0.7207], ["O", 0.7847, 0.2905, 0.5129], ["O", 0.1069, 0.3927, 0.4933], ["O", 0.305, 0.8015, 0.5379], ["O", 0.6504, 0.8814, 0.9686], ["O", 0.1154, 0.6583, 0.4113], ["O", 0.9086, 0.9216, 0.9493], ["O", 0.1678, 0.9095, 0.0024], ["O", 0.4509, 0.1532, 0.8962], ["Y", 0.22, 0.9502, 0.6265], ["Hf", 0.3253, 0.6772, 0.8229], ["O", 0.4839, 0.6728, 0.7407], ["O", 0.0772, 0.6885, 0.9536], ["Y", 0.1247, 0.7837, 0.1418], ["O", 0.7231, 0.6584, 0.7214], ["O", 0.89, 0.6757, 0.5181], ["O", 0.134, 0.0142, 0.794], ["O", 0.9148, 0.7606, 0.1931], ["O", 0.0397, 0.3192, 0.2739], ["O", 0.846, 0.909, 0.3522], ["O", 0.6817, 0.793, 0.4595], ["O", 0.292, 0.5448, 0.9391], ["O", 0.4788, 0.894, 0.3909], ["O", 0.8914, 0.9932, 0.7071], ["O", 0.9749, 0.2033, 0.9608], ["O", 0.4099, 0.9924, 0.0911], ["O", 0.1788, 0.8799, 0.3181], ["O", 0.4779, 0.5317, 0.1926], ["O", 0.2204, 0.1564, 0.9682], ["O", 0.0054, 0.0361, 0.2058], ["Hf", 0.0822, 0.4994, 0.3251], ["Hf", 0.0854, 0.1821, 0.834], ["O", 0.4224, 0.11, 0.5358], ["O", 0.7767, 0.1882, 0.7604], ["O", 0.373, 0.9946, 0.7498], ["O", 0.5455, 0.6524, 0.9903], ["Hf", 0.5548, 0.4781, 0.0432], ["O", 0.6914, 0.6378, 0.2568], ["Hf", 0.0462, 0.858, 0.8628], ["Hf", 0.1457, 0.4089, 0.6776], ["Y", 0.5087, 0.7956, 0.5724], ["Hf", 0.3187, 0.9939, 0.9275], ["O", 0.0227, 0.2411, 0.6667], ["O", 0.3185, 0.7441, 0.2011], ["O", 0.2415, 0.5588, 0.6856], ["O", 0.722, 0.4241, 0.0668], ["Hf", 0.2899, 0.7094, 0.3746], ["O", 0.4538, 0.6473, 0.4452], ["O", 0.7883, 0.6649, 0.948], ["Y", 0.8023, 0.3025, 0.9228], ["Y", 0.5905, 0.4831, 0.701], ["O", 0.9958, 0.5132, 0.6822]]}, "run_times": ["r²SCAN and HSE06 on the channel's crystal in our DFT code (8 atoms): 26 s on 16 vCPUs (Intel Xeon).", "melt, quench and vibrations of the glass with PET-MAD, 6 runs (99 atoms): 831 to 927 s each on 4 vCPUs (Intel Xeon).", "r²SCAN relaxation of the glass in our DFT code, 6 runs (99 atoms): 112 to 301 s each on 16 vCPUs (AMD EPYC, Intel Xeon).", "levels of the glass in our DFT code, once with HSE06 and twice with dielectric-dependent PBE0, 6 runs (99 atoms): 342 to 863 s each on 16 vCPUs (AMD EPYC, Intel Xeon).", "melt and quench of the insulator on the channel with PET-MAD, 10 runs (214 atoms): 691 to 1,792 s each on 16 vCPUs (AMD EPYC, Intel Xeon).", "r²SCAN relaxation of the stack in our DFT code, 10 runs (214 atoms): 121 to 321 s each on 16 vCPUs (AMD EPYC, Intel Xeon)."]}